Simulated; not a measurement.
{"formula": "BaPdInSn2", "space_group": "I4mm", "property": "orbital make-up of the electronic states", "method": {"name": "r²SCAN, with Löwdin's projections of the states", "program": "our DFT code", "known_error": "In our tests on 61 crystals, our DFT code and VASP agreed within 0.05 eV on a centre and 1 point on a share nine times in ten, but another choice of orbitals often changes a share by 10 to 60% of itself, and typically moves a centre by 0.1 eV, or by 0.3 for an early metal's d and 0.7 for a metal's p."}, "notes": ["Our DFT code projects the states on free atoms' orbitals, made orthogonal by Löwdin's method, and our own script averages over energy, so counts and shares are approximate.", "A shell's centre is the mean energy of the middle 80% of its filled states, over all its element's atoms, and its marks are the means around their 10% and 90% points. Its count includes its share of the bonds, so a formally empty shell has one too.", "Energies are from the Fermi level, and states are counted down to −12 eV, or −17 for Ba 5p, In 5s, In 5p, Sn 5s and Sn 5p. A shell may have gaps between its marks, so its centre is a mean and needn't be a level. Weight in a distant band can pull a mark far out, and the centre too.", "Densities of states are of both spins, and are converged to about 5%, except beside narrow peaks and in dips. Those at the Fermi level are averaged over about 0.1 eV, so beside a steep edge they take in its tail.", "The rest of the states lies in shells that aren't named, such as most elements' outer s, or in no orbital, as between the atoms. Most metals' empty p shells aren't projected on, so their neighbours' counts and shares take in part of that weight.", "The empty d shell of Ba is projected on for the shares, and not for the counts.", "The d shell of Ba is wide enough to take in part of the neighbours' states, so its weight at the Fermi level can be too high.", "These states are calculated without spin–orbit coupling, which would split Ba 5p, In 5p and Sn 5p."], "values": {"filled_shells": {"Ba 5p": {"electrons_per_atom": 6.0, "centre_eV": -13.71, "lower_mark_eV": -13.8, "upper_mark_eV": -13.2}, "Pd 4d": {"electrons_per_atom": 9.4, "centre_eV": -3.21, "lower_mark_eV": -4.2, "upper_mark_eV": -1.9}, "In 5s": {"electrons_per_atom": 1.4, "centre_eV": -5.18, "lower_mark_eV": -8.6, "upper_mark_eV": -1.7}, "In 5p": {"electrons_per_atom": 2.2, "centre_eV": -2.73, "lower_mark_eV": -8.6, "upper_mark_eV": -0.5}, "Sn 5s": {"electrons_per_atom": 1.5, "centre_eV": -7.01, "lower_mark_eV": -9.2, "upper_mark_eV": -2.0}, "Sn 5p": {"electrons_per_atom": 2.8, "centre_eV": -2.55, "lower_mark_eV": -6.6, "upper_mark_eV": -0.5}}, "states_at_the_fermi_level_per_eV_per_atom": 0.32, "mean_states_per_eV_per_atom_in_ranges_from_the_fermi_level": {"−1.5 to 0 eV": 0.55, "−0.3 to 0 eV": 0.44, "0 to 0.3 eV": 0.31, "0 to 1.5 eV": 0.29}, "shares_at_the_fermi_level_percent": {"Sn 5p": 35, "In 5p": 19, "Ba 5d": 19, "Pd 4d": 10, "Sn 5s": 7, "In 5s": 3, "the rest": 5}, "states_at_the_fermi_level_per_eV_per_atom_of_its_element": {"Ba 5d": 0.31, "Pd 4d": 0.17, "In 5s": 0.056, "In 5p": 0.31, "Sn 5s": 0.057, "Sn 5p": 0.28}}, "structure": {"cell": {"a": 4.901, "c": 11.351}, "sites": [["Ba", "2a", 0, 0, 0], ["Pd", "2a", 0, 0, 0.3531], ["In", "2a", 0, 0, 0.5892], ["Sn", "4b", 0, 0.5, 0.2527]], "relaxed_in": "r²SCAN", "starting_structure": "a calculated one from the Open Quantum Materials Database"}, "ground_state": {"method": "r²SCAN", "program": "our DFT code", "energy_above_hull_meV_per_atom": 9, "magnetic_order": "none"}, "notes_on_the_results": {"notes": ["Within 1.5 eV of the Fermi level the density of states, per eV and atom and averaged over about 0.1 eV, is highest (0.71) at −1.25 eV. Within 1.5 eV of the Fermi level it is lowest (0.20) at +1.35 eV."]}, "run_times": {"this_property": ["Our DFT code, r²SCAN single point with density of states, 2 runs (5 atoms, 8×8×8 k-mesh, 15×15×15 k-mesh for the density of states): 69 to 85 s each on 4 vCPUs (AMD EPYC).", "Of these, the runs added for the analysis of the shells (methods run: r²SCAN) used 4.6 vCPU-minutes.", "Of these, the runs added for the analysis of the Fermi level (methods run: r²SCAN) used 5.7 vCPU-minutes.", "A calculation may also rest on runs that weren't added for it."]}}